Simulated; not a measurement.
{"formula": "Ba2OS", "space_group": "Pmn2_1", "property": "phonon spectrum", "method": {"name": "harmonic phonons by finite displacements in r²SCAN+rVV10", "program": "The DFT code for the forces and phonopy 4.13 for the dynamical matrices, with our own scripts for the force constants, their interpolation and the sums", "known_error": "In our tests of r²SCAN on insulators without moments, the highest optical frequency at Γ, without any longitudinal shift, was typically 1.3% from the measured one (91 crystals) and the entropy at 298 K 1.2% (62), with nine in ten within about 6 and 4%, but one soft polar mode was 30% too low. Those tests had phonopy's usual interpolation, and not this one, which hasn't been tested against measurement. It's least sure for the softest sound waves, which it can make too stiff or too soft, and so for the displacements, above all in layers, chains or molecules."}, "notes": ["The force constants are from frozen waves at 8 distinct wavevectors, on a superlattice that is at least 8 Å across.", "The LO–TO splitting is from Born charges and ε∞ found by perturbation theory with r²SCAN.", "The optical frequencies at Γ are without the shift of the longitudinal modes.", "On a superlattice under 10 Å across the displacements may be off by 5% or more, since it has few of the long waves on which they rest.", "The sums over the modes are given whether or not the crystal survives to each temperature, and leave out anharmonicity and thermal expansion.", "An instability between the calculated wavevectors could be missed, as could a weak one to a uniform strain.", "The Debye temperature is that of a Debye spectrum with the same mean frequency, and can lie far from the usual one, which rests on the sound waves.", "Wavevectors q are in the reciprocal axes of the conventional cell.", "The remaining notes are on the crystal's structure and ground state.", "The gap in r²SCAN+rVV10 is typically 20 to 30% too narrow, by our tests."], "values": {"has_imaginary_modes": false, "highest_frequency_cm-1": 356, "optical_frequencies_at_gamma_cm-1": [51, 52, 58, 75, 80, 89, 117, 127, 136, 153, 156, 169, 170, 183, 185, 193, 195, 222, 257, 298, 300], "highest_longitudinal_frequency_at_gamma_cm-1": 356, "frequencies_at_zone_boundary_cm-1": {"q = (0, 1/2, 0)": [32, 38, 42, 46, 56, 83, 83, 83, 93, 105, 108, 134, 159, 165, 176, 176, 189, 190, 204, 211, 252, 278, 303, 354], "q = (0, 0, 1/2)": [41, 41, 41, 41, 65, 65, 65, 65, 98, 98, 142, 142, 157, 157, 177, 177, 191, 191, 195, 195, 278, 278, 341, 341], "q = (0, 1/2, 1/2)": [41, 41, 53, 53, 71, 71, 75, 75, 106, 106, 126, 126, 165, 165, 184, 184, 184, 184, 206, 206, 277, 277, 345, 345], "q = (1/2, 1/2, 1/2)": [45, 45, 69, 69, 87, 87, 104, 104, 115, 115, 131, 131, 174, 174, 195, 195, 201, 201, 210, 210, 243, 243, 317, 317], "q = (1/2, 0, 1/2)": [53, 53, 69, 69, 91, 91, 98, 98, 102, 102, 142, 142, 182, 182, 189, 189, 194, 194, 207, 207, 239, 239, 322, 322], "q = (1/2, 1/2, 0)": [57, 57, 67, 67, 87, 87, 100, 100, 109, 109, 120, 120, 170, 170, 192, 192, 198, 198, 214, 214, 225, 225, 291, 291], "q = (1/2, 0, 0)": [58, 58, 71, 71, 79, 79, 88, 88, 113, 113, 125, 125, 175, 175, 185, 185, 193, 193, 205, 205, 224, 224, 301, 301]}, "dispersion_cm-1": {"(ζ, 0, 0)": {"ζ = 0": [0, 0, 0, 51, 52, 63, 75, 80, 89, 117, 127, 136, 156, 169, 170, 182, 183, 185, 193, 222, 257, 298, 300, 333], "ζ = 1/8*": [22, 25, 46, 53, 62, 70, 78, 85, 88, 115, 125, 133, 169, 171, 172, 184, 186, 187, 193, 221, 256, 285, 289, 333], "ζ = 1/4*": [43, 47, 56, 73, 76, 78, 85, 89, 99, 113, 119, 125, 173, 177, 184, 188, 193, 194, 202, 214, 245, 257, 269, 328], "ζ = 3/8*": [54, 62, 66, 67, 79, 82, 82, 98, 114, 114, 114, 123, 174, 178, 186, 189, 196, 198, 204, 209, 223, 233, 280, 318], "ζ = 1/2": [58, 58, 71, 71, 79, 79, 88, 88, 113, 113, 125, 125, 175, 175, 185, 185, 193, 193, 205, 205, 224, 224, 301, 301]}, "(0, ζ, 0)": {"ζ = 0": [0, 0, 0, 51, 52, 58, 75, 80, 89, 122, 127, 139, 153, 156, 169, 183, 185, 190, 195, 222, 252, 281, 298, 356], "ζ = 1/8*": [10, 12, 22, 51, 56, 57, 76, 76, 93, 120, 124, 138, 153, 157, 171, 184, 185, 190, 194, 221, 251, 281, 298, 356], "ζ = 1/4*": [20, 22, 44, 50, 55, 58, 76, 79, 99, 113, 118, 137, 156, 159, 175, 181, 188, 192, 192, 219, 251, 280, 300, 355], "ζ = 3/8*": [29, 30, 48, 50, 56, 65, 82, 85, 100, 104, 112, 135, 158, 163, 176, 178, 190, 190, 199, 215, 251, 279, 302, 354], "ζ = 1/2": [32, 38, 42, 46, 56, 83, 83, 83, 93, 105, 108, 134, 159, 165, 176, 176, 189, 190, 204, 211, 252, 278, 303, 354]}, "(0, 0, ζ)": {"ζ = 0": [0, 0, 0, 51, 53, 58, 75, 80, 89, 117, 127, 136, 153, 156, 170, 177, 185, 193, 194, 195, 257, 293, 300, 345], "ζ = 1/8*": [13, 14, 25, 50, 53, 58, 74, 81, 87, 116, 130, 135, 153, 156, 170, 177, 185, 193, 195, 195, 260, 292, 305, 346], "ζ = 1/4*": [25, 25, 37, 49, 59, 60, 72, 80, 84, 111, 136, 136, 155, 157, 172, 178, 187, 193, 194, 197, 266, 289, 317, 347], "ζ = 3/8*": [34, 35, 40, 45, 62, 63, 69, 73, 89, 104, 140, 140, 156, 157, 175, 178, 189, 193, 194, 197, 272, 284, 331, 346], "ζ = 1/2": [41, 41, 41, 41, 65, 65, 65, 65, 98, 98, 142, 142, 157, 157, 177, 177, 191, 191, 195, 195, 278, 278, 341, 341]}}, "density_of_states": {"bin_width_cm-1": 20, "percent_of_modes": [0, 2, 8, 12, 11, 9, 7, 1, 9, 14, 9, 2, 3, 2, 2, 3, 3, 1]}, "mean_frequency_cm-1": 153, "mean_frequency_by_element_cm-1": {"Ba": 93, "O": 235, "S": 190}, "debye_temperature_of_the_mean_frequency_K": 293, "widest_gap_cm-1": 11, "branch_groups": [{"branches": 12, "range_cm-1": [0, 142], "kinetic_energy_percent": {"Ba": 93}}, {"branches": 12, "range_cm-1": [153, 356], "kinetic_energy_percent": {"O": 47, "S": 46}}], "zero_point_energy_meV_per_atom": 28.4, "vibrational_free_energy_meV_per_atom": {"50 K": 27, "100 K": 22, "200 K": 0, "298 K": -33, "600 K": -179, "1000 K": -432}, "vibrational_entropy_J_per_K_mol_atoms": {"50 K": 5.3, "100 K": 14.3, "200 K": 28.0, "298 K": 37.2, "600 K": 54.1, "1000 K": 66.7}, "isochoric_heat_capacity_J_per_K_mol_atoms": {"50 K": 9.0, "100 K": 16.8, "200 K": 22.2, "298 K": 23.6, "600 K": 24.6, "1000 K": 24.8}, "isochoric_specific_heat_at_298_K_J_per_g_K": 0.292, "mean_on_site_force_constant_N_per_m": {"Ba": 85, "O": 56, "S": 73}, "rms_displacement_along_one_axis_at_298_K_Å": {"Ba": 0.107, "O": 0.126, "S": 0.106}, "rms_displacement_along_one_axis_at_0_K_Å": {"Ba": 0.04, "O": 0.072, "S": 0.056}, "rms_displacement_by_axis_at_298_K_Å": {"Ba": {"a": 0.104, "b": 0.1, "c": 0.115}, "O": {"a": 0.116, "b": 0.118, "c": 0.141}, "S": {"a": 0.105, "b": 0.102, "c": 0.111}}}, "structure": {"cell": {"a": 4.083, "b": 8.37, "c": 6.304}, "sites": [["Ba", "2a", 0, 0.0867, 0], ["Ba", "2a", 0, 0.6505, 0.0547], ["O", "2a", 0, 0.1193, 0.5964], ["S", "2a", 0, 0.6364, 0.5616]], "relaxed_in": "r²SCAN+rVV10", "starting_structure": "a calculated one from the Open Quantum Materials Database"}, "ground_state": {"method": "r²SCAN+rVV10", "program": "dft", "energy_above_hull_meV_per_atom": 78, "magnetic_order": "none"}, "notes_on_the_results": {"notes": ["For the interpolation, each force constant, apart from the dipoles' part, which is summed by Ewald's method, is shared among its pair's periodic images, with weights that fall as the seventh power of their distance, and the shares are then adjusted to meet Born and Huang's conditions of rotational invariance and zero stress. That leaves the modes at the superlattice's own wavevectors as they were calculated.", "The zone's boundary is listed only where a wave doubles the cell. The softest mode there has 95% of its kinetic energy on Ba, and moves the atoms mostly along a. Ba moves furthest.", "The dispersion's lines are in the reciprocal axes of the conventional cell, and run from Γ up to the wave that doubles the primitive cell. A point with * is interpolated, which is least sure for the lowest branches, and can make a real mode imaginary, or an imaginary one real. At ζ = 0 the longitudinal modes have their shift for that direction. On a superlattice under 10 Å across, a low mode with * can be off by half or more, as one was in our test of HfVGe."]}, "run_times": {"this_property": ["r²SCAN+rVV10 single point, 17 runs (8 atoms, 96 k-points): 19 to 30 s each on 4 vCPUs (Intel Xeon), summing to 7.8 min.", "r²SCAN+rVV10 single point, 48 runs (16 atoms, 48 k-points): 6 to 41 s each on 16 vCPUs, summing to 10 min.", "r²SCAN DFPT permittivity and Born charges with their ground state (8 atoms, 80 k-points, further k-points of its own for the field's response): 18 s on 16 vCPUs (Intel Xeon).", "phonopy, phonon spectrum and thermal properties from given force constants (8 atoms): 2 s on 4 vCPUs (Intel Xeon).", "phonopy, phonon spectrum and thermal properties from given force constants (8 atoms): 5 s on 1 vCPU (Intel Xeon).", "phonopy, phonon density of states from given force constants (8 atoms): 1 s on 1 vCPU (Intel Xeon).", "phonopy, phonon dispersion from given force constants (8 atoms): 1 s on 1 vCPU (Intel Xeon).", "Together these used 3.4 vCPU-hours."]}}